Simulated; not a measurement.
{"formula": "KTlBe2Cl6", "space_group": "C2/c", "property": "Bader charges", "method": {"name": "r²SCAN+rVV10, with Bader's analysis of the density", "program": "our DFT code", "known_error": "In our tests on over 100 crystals, our DFT code's and VASP's mean charges of an element differed by 0.01 e in the median, and by about 0.3 e at most, in perchlorates, where our DFT code's match a calculation with all the electrons."}, "notes": ["A Bader charge is not an oxidation state: in a salt it's usually smaller, and in an alloy it also counts how the atoms share the space.", "Our own script averages the atoms' charges, and gives any maximum of the density on a bond between two like atoms of a non-metal or metalloid to those atoms.", "The values leave out spin–orbit coupling.", "The remaining notes are on the crystal's structure and ground state.", "Without spin–orbit coupling, the gap in r²SCAN+rVV10 of a halide of Tl or Pb is typically about 10% too narrow.", "With spin–orbit coupling a gap in r²SCAN+rVV10 is usually too narrow, so it needn't be nearer the real one than the gap without."], "structure": {"cell": {"a": 13.042, "b": 10.871, "c": 8.284, "beta": 111.96}, "sites": [["K", "4e", 0, 0.1196, 0.25], ["Tl", "4e", 0, 0.6385, 0.25], ["Be", "8f", 0.2378, 0.3967, 0.1671], ["Cl", "8f", 0.1132, 0.1076, 0.6618], ["Cl", "8f", 0.1551, 0.2456, 0.1095], ["Cl", "8f", 0.173, 0.4553, 0.5438]], "relaxed_in": "r²SCAN+rVV10", "starting_structure": "a calculated one from the Alexandria database"}, "values": {"mean_charges_e": {"K": 0.88, "Tl": 0.78, "Be": 1.72, "Cl": -0.85}, "mean_basin_volumes_Å3": {"K": 21.2, "Tl": 31.5, "Be": 2.0, "Cl": 34.8}}, "ground_state": {"method": "r²SCAN+rVV10", "program": "our DFT code", "energy_above_hull_meV_per_atom": 65, "magnetic_order": "none"}, "notes_on_the_results": {"notes": ["The basins leave out 3% of the cell, where the density is under 0.001 electrons per bohr³."]}, "run_times": {"this_property": ["Our DFT code, r²SCAN+rVV10 single point with Bader charges (20 atoms, 75 k-points): 13 s on 16 vCPUs (Intel Xeon)."]}}